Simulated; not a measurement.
{"formula": "In5Bi2Te", "space_group": "Cm", "property": "relaxed structure and formation energy", "method": {"name": "r²SCAN+rVV10", "program": "dft", "known_error": "On compounds with a large volume per atom in our tests, it missed measured formation enthalpies by 0.06 eV per atom and volumes by 1.7% on average. Its competing phases and elements may have used one too. Put on one zero, their energies agreed within 0.13 meV per atom in nine of ten, but about one magnetic run in fifty ended in another state."}, "notes": ["DFT took every step of the relaxation. No distortion of lower symmetry was looked for, except any that an order of spins or orbitals brings, so the crystal may be unstable against one.", "The values with spin–orbit coupling rest on a further run, with no atom moved. All the others leave it out.", "The hull is built from a list of measured and predicted phases of these elements, in the same method. Most of those were relaxed by a learned potential and then loosely by DFT, which in a few left the potential's cell as it was.", "Without spin–orbit coupling, which lowers free atoms of Tl, Pb, Bi and Po, the cohesive energy is too high.", "The states at the Fermi level are averaged over about 0.1 eV.", "A label such as In1 counts that element's sites, in the structure's order.", "The formation energy is relative to fcc In, rhombohedral Bi and trigonal Te.", "Our list of phases has no other structure of this formula, so none was compared."], "caution": "Some of these results are doubtful; see the notes after them.", "values": {"formation_energy_eV_per_atom": -0.085, "energy_above_hull_meV_per_atom": 45, "cohesive_energy_eV_per_atom": 2.69, "band_gap_eV": 0.0, "states_at_fermi_level_per_eV_per_atom": 0.43, "unenhanced_sommerfeld_coefficient_mJ_per_K2_per_mol_of_atoms": 1.02, "density_g_per_cm3": 8.02, "volume_Å3_per_atom": 29.0, "magnetic_order": "none", "formation_energy_with_spin_orbit_eV_per_atom": -0.08, "band_gap_with_spin_orbit_eV": 0.0, "states_at_fermi_level_with_spin_orbit_per_eV_per_atom": 0.42, "dimensions_of_bonding": 3, "is_polar": true, "nearest_neighbours_Å": {"In–Te": 3.04, "In–In": 3.06, "In–Bi": 3.09}, "neighbours": {"In1": "4 In at 3.08 to 3.70 Å, 2 Te at 3.09 and 3.68 Å and 2 Bi at 3.12 Å", "In2": "6 In at 3.06 to 3.61 Å and 1 Te at 3.08 Å", "In3": "2 Te at 3.04 and 3.54 Å, 4 In (2 at 3.06 to 3.08 and 2 at 3.61 to 3.70 Å) and 2 Bi at 3.09 Å", "In4": "3 In (1 at 3.07 and 2 at 3.37 Å), 1 Te at 3.12 Å and 4 Bi (1 at 3.25, 1 at 3.29 and 2 at 3.33 Å)", "Bi": "6 In at 3.09 to 3.33 Å and 2 Bi at 3.36 Å", "Te": "8 In (5 at 3.04 to 3.12 and 3 at 3.54 to 3.76 Å)"}, "lowest_mixture_of_other_formulas": [{"formula": "InBi", "space_group": "F-43m", "share_of_atoms": 0.5, "formation_energy_eV_per_atom": -0.04, "structure_is_from": "the Materials Project"}, {"formula": "In4Te3", "space_group": "Pnnm", "share_of_atoms": 0.292, "formation_energy_eV_per_atom": -0.377, "structure_is_from": "the Materials Project"}, {"formula": "In", "share_of_atoms": 0.208}], "energy_above_that_mixture_meV_per_atom": 45}, "structure": {"cell": {"a": 6.726, "b": 12.148, "c": 6.58, "beta": 120.36}, "sites": [["In", "2a", 0, 0, 0], ["In", "2a", 0.0185, 0, 0.503], ["In", "2a", 0.5094, 0, 0.9249], ["In", "4b", 0.0085, 0.2434, 0.3708], ["Bi", "4b", 0.0087, 0.2471, 0.8775], ["Te", "2a", 0.5139, 0, 0.3897]], "relaxed_in": "r²SCAN+rVV10", "before_relaxation": {"source": "a calculated one from the Alexandria database", "space_group": "Cm", "cell": {"a": 6.791, "b": 12.272, "c": 6.714, "beta": 119.96}, "sites": [["In", "2a", 0, 0, 0], ["In", "2a", 0.0458, 0, 0.4991], ["In", "2a", 0.5024, 0, 0.9634], ["In", "4b", 0.1155, 0.2473, 0.4387], ["Bi", "4b", 0.0983, 0.2472, 0.9423], ["Te", "2a", 0.5777, 0, 0.4598]]}}, "notes_on_the_results": {"notes": ["The crystal's relaxation moved far from the starting structure.", "Started from a learned potential's guess instead, DFT relaxes the crystal into another form, which isn't clearly lower.", "The InBi in the mixture lies 13 meV per atom below a measured form, which is in space group P4/nmm (COD 9008957).", "No lower state came from starting with parallel or opposed spins."]}, "run_times": {"relaxation_and_ground_state": ["The learned potential PET-MAD, first guess at the structure, which DFT may not use (8 atoms): 12 s on 4 vCPUs (Intel Xeon).", "r²SCAN+rVV10 single point, 9 runs (8 atoms): from 11 s (45 k-points, spin-polarised) to 21 s (180 k-points, light settings) on 4 vCPUs (AMD EPYC), summing to 2.3 min.", "r²SCAN+rVV10 single point, 14 runs (spin-polarised, light settings): from 9 s (8 atoms, 135 k-points) to 26 s (16 atoms, 90 k-points) on 16 vCPUs (AMD EPYC), summing to 3.5 min.", "r²SCAN+rVV10 relaxation, 5 runs (8 atoms): from 12 s (60 k-points, 8 steps) to 1.7 min (480 k-points, 17 steps) on 16 vCPUs (AMD EPYC), summing to 4.0 min.", "r²SCAN+rVV10 single point with band energies (8 atoms, 192 k-points, bands at 257 k-points): 29 s on 16 vCPUs (AMD EPYC).", "r²SCAN+rVV10 single point with density of states (8 atoms, 96 k-points, 768-point k-mesh for the density of states): 16 s on 16 vCPUs (AMD EPYC).", "r²SCAN+rVV10+SOC single point with density of states (8 atoms, 96 k-points, 768-point k-mesh for the density of states): 55 s on 16 vCPUs (AMD EPYC).", "Together these used 2.6 vCPU-hours."]}}